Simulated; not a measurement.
{"formula": "PtO2", "space_group": "Pnnm", "property": "point defect", "of": {"defect": "interstitial Li"}, "method": {"name": "DD-RSH-CAM supercell at one k-point, with the atoms held where r²SCAN left them after a search in PBEsol, and corrected for its size", "program": "VASP 6.6.1, with our DFT code for the band gap and the permittivities, and pydefect 0.10.1 for the correction", "known_error": "This sort of defect wasn't checked systematically, but donors' levels deeper than 0.1 eV were 0.4 eV from measured ones on average, and anion vacancies' 0.2 eV."}, "notes": ["Charges from +1 to −1 were calculated, in a supercell of 78 atoms whose images lie 9.6 Å apart. There, at one mean-value k-point, away from Γ, VASP relaxed eight defect structures with PBEsol, and then, with r²SCAN, the best at each charge that the defect held. A relaxation stops, often at its first step in the second functional, once it is predicted to gain under 4 meV more in the first or 8 meV in the second, and that gain is counted. One that runs out of steps may have up to 50 meV left. The size correction (after Kumagai and Oba) uses a static permittivity of 14.7 to 15.2 by axis.", "Only the nearest neighbours are listed, so longer bonds may be left out.", "The remaining notes are on the crystal's structure and ground state.", "The measured crystal that matches it was made under high pressure, and may be only metastable at normal pressure."], "caution": "Some of these results are doubtful; see the notes after them.", "values": {"host_band_gap_eV": 2.02, "stable_charges": [1, 0], "transition_levels": [{"charges": "+1/0", "above_valence_band_eV": null, "below_conduction_band_eV": null}]}, "structure": {"cell": {"a": 4.53, "b": 4.51, "c": 3.147}, "sites": [["Pt", "2a", 0, 0, 0], ["O", "4g", 0.2621, 0.3578, 0]], "relaxed_in": "r²SCAN", "starting_structure": "a measured one from the Crystallography Open Database"}, "ground_state": {"method": "r²SCAN", "program": "our DFT code", "energy_above_hull_meV_per_atom": 0, "magnetic_order": "none"}, "notes_on_the_results": {"notes": ["VASP then ran DD-RSH-CAM on two of the defect's structures and on the perfect cell, with the atoms held. Those are the states that were stable in r²SCAN or might become so, and the hybrid hasn't tested any other charge. The valence-band top is the perfect cell's highest level, moved by r²SCAN's step from its k-point to the true top, and the gap of 2.0 eV is DD-RSH-CAM's by our DFT code. These values leave out spin–orbit coupling, which hardly changes the ground state's gap. DD-RSH-CAM's share of exact exchange falls from 100% at short range to 7% at long range, which is the inverse of the crystal's electronic permittivity, and is half way between at 0.3 Å. Where a band edge is made of d levels whose shell isn't full, DD-RSH-CAM's gap can be far too wide: by 1 to 3 eV in the monoxides from MnO to NiO (Liu et al., 2020, J. Phys.: Condens. Matter 32, 015502). In our tests it is 0.7 eV too wide in TiO₂, whose shell is empty, and in LiCoO₂, whose cobalt has no moment, it is 6.5 eV where HSE06 gives 4.2.", "A carrier is widely spread in the hybrid. In so small a cell its exchange with itself and the size correction then make its level too deep, so that isn't settled.", "As the Fermi level rises through the gap, the defect's charge goes from +1 to 0. (+1/0) isn't settled, and came out 1.76 eV above the valence-band top and 0.27 eV below the conduction-band bottom. No negative state was found to be stable in the gap.", "Counting from the valence-band top, the study from r²SCAN's energies, in HSE06's gap of 2.0 eV, has (+1/0) not settled.", "At a charge of +1, it has 6 O at 1.91 to 2.08 Å. At a charge of 0, with one unpaired electron and 51% of the atoms' spin on seven Pt, it has 6 O at 1.91 to 2.08 Å.", "At a charge of 0 a carrier has a wide orbital, which in so small a cell gains up to 0.15 eV too much by exchange with itself, so it may be bound that much less.", "The remaining notes are on the crystal's structure and ground state.", "In our tests on compounds of Rh, Ir, Pd, Pt or Au with oxygen or a halogen, so narrow a gap in r²SCAN was typically 45 to 65% narrower than HSE06's, which may itself be too wide."]}, "run_times": {"this_property": ["Our DFT code, r²SCAN DFPT permittivity and Born charges with their ground state (6 atoms, 350 k-points, further k-points of its own for the field's response): 16 s on 16 vCPUs (AMD EPYC).", "Our DFT code, RPA@r²SCAN dielectric matrix at one q-point with its ground state (6 atoms, 8 k-points, 577 empty bands, 150 eV screening cutoff): 11 s on 4 vCPUs (AMD EPYC).", "Our DFT code, DD-RSH-CAM single point (6 atoms, 250 k-points): 21 s on 16 vCPUs (AMD EPYC).", "Our DFT code, DD-RSH-CAM's screened stand-in single point with band energies (6 atoms, 250 k-points, bands at 10 k-points): 75 s on 16 vCPUs (AMD EPYC).", "Our DFT code, r²SCAN single point (6 atoms, 175 k-points): 6 s on 4 vCPUs (AMD EPYC).", "Our DFT code, HSE06 single point with band energies (6 atoms, 250 k-points, bands at 10 k-points): 53 s on 16 vCPUs (AMD EPYC).", "Our DFT code, r²SCAN single point with band energies (6 atoms, 441 k-points, bands at 4 k-points): 6 s on 4 vCPUs (AMD EPYC).", "Our DFT code, r²SCAN DFPT Γ-point phonons, permittivity and Born charges with their ground state (6 atoms, 350 k-points, further k-points of its own for the field's response): 16 s on 16 vCPUs (AMD EPYC).", "pydefect, finite-size charge corrections, 9 runs: 2 to 3 s each on 4 vCPUs, summing to 23 s.", "Its runs, timed or not, include those on the perfect crystal, and the semilocal search for the defect's structures."]}}